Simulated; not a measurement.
{"formula": "Ce5Ir4", "space_group": "Pnma", "property": "magnetic ground state among collinear orders", "method": {"name": "r²SCAN", "program": "dft", "known_error": "On compounds of Ce, Yb and the actinides in our tests, it told rightly whether a magnet has a net moment or is an antiferromagnet in 29 of 41, and gave moments to 30 of 43 that have no magnetic order. Its competing phases and elements may have used any of our builds. Put on one zero, their energies agreed within 0.13 meV per atom in nine of ten, but about one magnetic run in fifty ended in another state."}, "notes": ["The moments are spins alone, and a site's is that within a sphere whose radius is about 0.4 of its atom's shortest bond.", "A label such as Ce1 counts that element's sites, in the structure's order.", "The values with spin–orbit coupling rest on a further run, with no atom moved and the spins started along c. All the others leave it out. A small change in Ce's spin doesn't show that the coupling matters little.", "The polarisation is averaged over about 0.1 eV.", "r²SCAN leaves the 4f electron of trivalent Ce at the Fermi level, which can make an insulator a metal. A partly filled 4f shell has several states in r²SCAN, and a calculation can end in one that is up to 0.1 eV per atom above the lowest.", "r²SCAN can give a metal moments that are too large, or that the real one lacks, and can choose the wrong order.", "The moment on Ce is the spin alone, without the orbital moment, which opposes the spin and is usually larger."], "caution": "Some of these results are doubtful; see the notes after them.", "values": {"magnetic_order": "ferromagnetic", "kind_of_order_is_decided_in_this_method": false, "net_moment_μB_per_formula_unit": 3.44, "magnetisation_T": 0.19, "site_moments_μB": {"Ce1": 0.7, "Ce2": 0.9, "Ce3": 0.28, "Ir1": -0.06, "Ir2": -0.07, "Ir3": -0.06}, "spin_polarisation_at_fermi_level_percent": 49, "with_spin_orbit": {"sizes_of_spin_moments_μB": {"Ce": {"from": 0.22, "to": 0.86}}, "net_spin_moment_μB_per_formula_unit": 3.14}, "without_it_on_the_same_k_points": {"sizes_of_spin_moments_μB": {"Ce": {"from": 0.28, "to": 0.9}}, "net_spin_moment_μB_per_formula_unit": 3.46}, "list_of_orders": [{"order": "parallel spins", "energy_meV_per_magnetic_atom": 0}, {"order": "spins opposed in 1/8 of the Ce1–Ce2 pairs at 3.44 Å, 1/4 of the Ce2–Ce2 pairs at 3.85 Å and 1/8 of the Ce1–Ce2 pairs at 5.80 Å", "energy_meV_per_magnetic_atom": 3.1}, {"order": "spins opposed in none of the Ce1–Ce2 pairs at 3.44 Å, 1/3 of the Ce2–Ce2 pairs at 3.85 Å and all of the Ce1–Ce2 pairs at 5.80 Å", "energy_meV_per_magnetic_atom": 3.8}, {"order": "spins opposed in all of the Ce1–Ce2 pairs at 3.44 Å, all of the Ce2–Ce2 pairs at 3.85 Å and none of the Ce1–Ce2 pairs at 5.80 Å", "energy_meV_per_magnetic_atom": 13.1}]}, "structure": {"cell": {"a": 7.399, "b": 14.782, "c": 7.586}, "sites": [["Ce", "4c", 0.1876, 0.25, 0.0242], ["Ce", "8d", 0.0076, 0.5927, 0.6779], ["Ce", "8d", 0.1547, 0.6208, 0.1653], ["Ir", "4c", 0.0461, 0.25, 0.6297], ["Ir", "4c", 0.3084, 0.25, 0.3682], ["Ir", "8d", 0.1877, 0.0369, 0.9578]], "relaxed_in": "r²SCAN", "starting_structure": "a measured one from the Crystallography Open Database"}, "ground_state": {"method": "r²SCAN", "program": "dft", "energy_above_hull_meV_per_atom": 9}, "notes_on_the_results": {"notes": ["By their coarse meshes of k-points, the list's energies can be several meV off.", "The magnetic order is undecided, since the lowest states are too close to rank with confidence. One of them has a net moment of 2.9 μB per formula unit, and the values are for another.", "This is the lowest state found from 52 collinear starts. The list's distances and energies, per magnetic atom, are from rougher runs with fewer k-points, on the structure relaxed from parallel spins. With the full k-points, and relaxed only where that promised a gain, the best other state lies 3.1 meV per magnetic atom higher. The list leaves out further states, from +5.5 up. The atoms that count as magnetic here are 3/5 of the Ce."]}}